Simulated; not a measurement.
{"formula": "Li2PbCdO4", "space_group": "I-42m", "property": "relaxed structure and formation energy", "method": {"name": "r²SCAN", "program": "our DFT code", "known_error": "On oxides and halides in our tests, it missed measured formation enthalpies by 0.07 eV per atom and volumes by 1% on average. Its competing phases and elements may have used any of our builds. Put on one zero, their energies agreed within 0.13 meV per atom in nine of ten, but about one magnetic run in fifty ended in another state."}, "notes": ["The values with spin–orbit coupling rest on a further run, with no atom moved. All the others leave it out. In our tests on four compounds of Pb, formation energies lay 0.12 eV per atom below measured enthalpies on average without the coupling, and 0.03 below with it.", "The hull is built from a list of measured and predicted phases of these elements, in the same method. Most of those were relaxed by a learned potential and then loosely by DFT, which in a few left the potential's cell as it was.", "Without spin–orbit coupling, which lowers free atoms of Tl, Pb, Bi and Po, the cohesive energy is too high.", "The formation energy is relative to bcc Li, fcc Pb, hcp Cd and O₂ molecules.", "Our list of phases has no other structure of this formula, so none was compared.", "The gap of an oxide of Zn, Cd, In or tetravalent Sn in r²SCAN is often half the real one."], "structure": {"cell": {"a": 5.165, "c": 7.551}, "sites": [["Li", "4d", 0, 0.5, 0.25], ["Pb", "2a", 0, 0, 0], ["Cd", "2b", 0, 0, 0.5], ["O", "8i", 0.2397, 0.2397, 0.1486]], "relaxed_in": "r²SCAN", "before_relaxation": {"source": "a calculated one from the Alexandria database", "space_group": "I-42m", "cell": {"a": 5.096, "c": 8.49}, "sites": [["Li", "4d", 0, 0.5, 0.25], ["Pb", "2a", 0, 0, 0], ["Cd", "2b", 0, 0, 0.5], ["O", "8i", 0.2399, 0.2399, 0.1416]]}}, "values": {"formation_energy_eV_per_atom": -1.459, "energy_above_hull_meV_per_atom": 42, "cohesive_energy_eV_per_atom": 3.76, "band_gap_eV": 1.12, "gap_is_direct": false, "least_direct_gap_eV": 1.19, "density_g_per_cm3": 6.55, "volume_Å3_per_atom": 12.59, "magnetic_order": "none", "formation_energy_with_spin_orbit_eV_per_atom": -1.434, "band_gap_with_spin_orbit_eV": 1.13, "least_direct_gap_with_spin_orbit_eV": 1.21, "dimensions_of_bonding": 3, "is_polar": false, "nearest_neighbours_Å": {"Li–O": 1.98, "Pb–O": 2.08, "Cd–O": 2.21}, "neighbours": {"Li": "4 O at 1.98 Å [LiO₄, with angles of 99 and 135°]", "Pb": "4 O at 2.08 Å [PbO₄ tetrahedron, angles 107 to 115°]", "Cd": "4 O at 2.21 Å [CdO₄ tetrahedron, angles 105 to 119°]", "O": "2 Li at 1.98 Å, 1 Pb at 2.08 Å and 1 Cd at 2.21 Å"}, "shortest_distances_of_other_pairs_Å": {"Li–Pb": 3.2, "Li–Cd": 3.2, "Li–Li": 3.65, "Pb–Cd": 3.65}, "lowest_mixture_of_other_formulas": [{"formula": "Li2PbO3", "space_group": "C2/c", "share_of_atoms": 0.75, "formation_energy_eV_per_atom": -1.583, "structure_is_from": "the Materials Project"}, {"formula": "CdO", "space_group": "Fm-3m", "share_of_atoms": 0.25, "formation_energy_eV_per_atom": -1.257, "structure_is_from": "the Materials Project"}], "energy_above_that_mixture_meV_per_atom": 42}, "repeats": [{"of": "relaxation and ground state", "report": ["VASP relaxed Li₂PbCdO₄ again in r²SCAN, from our DFT code's structure but with its own starting spins, with VASP's own PAW files and energies of the elements. Our DFT code's values are in brackets.", "It has space group I-42m, with a = 5.161 Å (5.165 Å), c = 7.601 Å (7.551 Å), and no atom shifted by more than 0.005 Å within the cell.", "Formation energy: −1.458 eV per atom (−1.459).", "Volume: 12.65 Å³ per atom (12.59).", "Gap: 1.11 eV (1.12)."], "run_times": {"this_calculation": ["The learned potential PET-OMat, finite-difference Hessian to precondition DFT's relaxation (8 atoms): 5 s on 4 vCPUs (AMD EPYC)."]}}], "notes_on_the_results": {"notes": ["DFT reaches this structure both by itself and after a learned potential has taken the relaxation's first steps. No distortion of lower symmetry was looked for, except any that an order of spins or orbitals brings, so the crystal may be unstable against one.", "Through its 4 O, Li shares corners with 4 Li (Li–O–Li 134°), 4 Pb and 4 Cd. Through its 4 O, Pb shares corners with 8 Li and 4 Cd. Through its 4 O, Cd shares corners with 8 Li and 4 Pb.", "No moments survive from a start with parallel spins.", "The band gap is indirect, from a point near k = (0.29, 0.29, 0.86) to Γ. The least direct gap lies at Γ. Here k is in the reciprocal axes of the conventional cell."]}, "run_times": {"relaxation_and_ground_state": ["The learned potential PET-MAD, first guess at the structure, which DFT may not use (8 atoms): 14 s on 4 vCPUs (AMD EPYC).", "Our DFT code, r²SCAN single point, 4 runs (8 atoms): from 5 s (75 k-points) to 14 s (5×5×5 k-mesh, spin-polarised) on 4 vCPUs (Intel Xeon), summing to 36 s.", "Our DFT code, r²SCAN relaxation, 3 runs (8 atoms): from 5 s (75 k-points, 2 steps) to 13 s (75 k-points, 8 steps) on 4 vCPUs (Intel Xeon), summing to 29 s.", "Our DFT code, r²SCAN single point with band energies, 2 runs (8 atoms, 5×5×5 k-mesh): 5 s (bands at 13 k-points) and 9 s (bands at 60 k-points) on 4 vCPUs (Intel Xeon).", "Our DFT code, r²SCAN+SOC single point with band energies (8 atoms, 75 k-points, bands at 11 k-points): 12 s on 4 vCPUs (Intel Xeon).", "Together these used 7.0 vCPU-minutes."]}}